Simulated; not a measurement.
{"material": "amorphous SiO₂/largely crystalline HfO₂ with an oxide layer of 50% Dy and 50% Zr, at 10.9×10¹⁴ cations/cm²", "family": "thinner and thicker dipole layers between amorphous silica and largely crystalline hafnia", "design": {"dopant": "Dy", "codopant": "Zr", "share": 50, "cations": 12}, "added_cations_1e14_per_cm2": {"Dy": 5.44, "Zr": 5.44}, "method": "Learned potentials made this structure. NEP89 quenched the two films, and PET-MAD relaxed them, and then, with every mass set to 25 u, melted the middle of the stack at 5000 K, held it at 3200 K for 4.5 ps, cooled it to 1400 K in 9 ps and then to 100 K, and relaxed it. r²SCAN in our DFT code at 500 eV (PAW, Γ point, dipole correction) then relaxed it for up to 12 steps, towards 0.12 eV/Å. Atoms tagged 0 stayed where the potentials put them, and those tagged 2 moved as one body. The undoped stacks' and crystalline oxides' values were calculated beforehand in our DFT code, with the same PAW files. A threshold shift is the vacuum step of a blank, which is the same stack with a layer of HfO₂, less this stack's. The learned potential is poor for open 4f shells, so it melted Y in place of Dy, and only the DFT relaxation tells the two apart. There Dy is trivalent, with its 4f electrons held in the core, so their levels are left out of the gap. The blank's layer has as many cations as this one. What HSE06 adds to the blank is taken from a blank with eight. No cell was tested for whether bonds still join the silica to the hafnia.", "check_against_measurements": "At this dose the method failed its check. With La, Al and Y, mean shifts from the blank were 0.37 V off, where predicting no shift gives 0.29, though the three came out in the measured order. From the stack with no layer, which wasn't the check's zero, they were 0.20 V off. The measured values were interpolated or scaled from other doses, and the other elements and quantities are unchecked at this one. Measured with Dy alone, in other stacks: about −0.25 V from a 1 nm cap, of which an unknown share reached the interface (Van Elshocht et al., Journal of Vacuum Science and Technology B 27, 209, 2009). No measured shift was compared for Zr.", "limits": "There is no silicon channel, gate metal or fixed charge, and the layer was put at the interface by hand. The potentials have no explicit long-range electrostatics. PET-MAD's energies favour large dipoles more than r²SCAN's do, so it probably exaggerates differences between layers. The slab's free faces can set its gap. The melt's height is fixed by an assumed volume for each oxide, which the added thickness mostly repeats.", "note": "This is one small glass. Its step scatters from glass to glass by 0.6 to 1.2 V, depending on the layer, so only the mean of many is a prediction. A state's shares are as our DFT code divides it among the atoms, and another division would give other shares.", "caution": "Some of these results are doubtful; see the notes after them.", "zero_of_the_shifts": "The blank only adds HfO₂ to HfO₂, which should shift nothing, yet its vacuum step lies 0.41 ± 0.05 V from that of the stack with no layer, for an unknown cause. So the zero of these shifts is unsure by about that much, and those from the blank were mostly more negative than the measured ones. This layer's mean shift is negative from the blank and positive from the stack with no layer, so the calculation doesn't show which way it moves a threshold.", "threshold_shift_of_all_cells_V": {"mean": -0.297, "standard_error": 0.068, "cells": 128, "mean_from_the_stack_with_no_layer": 0.113}, "r2SCAN": {"vacuum_step_hafnia_less_silica_eV": -3.218, "slab_gap_eV": 2.905, "highest_filled_state_shares": {"O": 0.95, "Si": 0.03, "Hf": 0.0, "Dy": 0.01, "Zr": 0.0}, "lowest_empty_state_shares": {"O": 0.4, "Si": 0.0, "Hf": 0.59, "Dy": 0.0, "Zr": 0.01}, "threshold_shift_V": 1.766, "largest_force_left_eV_per_angstrom": 1.127, "dopants": {"Dy": {"effective_coordination_number": 5.24, "oxygen_bond_angstrom": 2.275, "share_of_its_oxygens_on_Si": 0.35, "share_of_its_oxygens_on_Hf": 0.3}, "Zr": {"effective_coordination_number": 4.75, "oxygen_bond_angstrom": 2.048, "share_of_its_oxygens_on_Si": 0.31, "share_of_its_oxygens_on_Hf": 0.45}}, "Si_O_Si_bridges": 41, "oxygens_on_one_Si": 14, "O_O_bonds": 0}, "structure_from_the_learned_potentials": {"cell_angstrom": [10.5, 10.5, 30.0], "elements": "O Si O Si O O Si Si O Si O Si O O O O Si O O O O Si Si O O O Si O O O O O Si O O O O Si O O O O Si O O Si Si Si O O O Si O O Si O O O O O O Si Si O O O O O Si Si Si Si O O O O O Hf O Hf O Hf O O O O Hf O O O Hf O O O Hf Hf O O O O O Hf O O O Hf O O O O O Hf Hf Hf Hf Hf Hf O O Hf O O O O Hf Hf O Hf O O Hf O Hf O O O O Hf Hf Hf O O O O O Dy Zr O Zr O Zr Zr Dy O Zr O O Dy O O O O O O O O Zr O O Dy O Dy O Dy O O O", "tags": "110001111000001110101000011001101010100010010100000011001001111111111100121211121111221212211211111221221222122112122122212212122222111122121211111111111111111111111111111111111", "positions_angstrom": [[3.339, 0.749, 9.373], [7.093, 3.473, 10.747], [5.775, 4.204, 5.398], [0.482, 7.724, 6.041], [7.397, 4.171, 7.408], [2.89, 3.759, 9.797], [5.711, 9.778, 10.969], [5.266, 6.157, 12.448], [6.725, 2.544, 9.451], [7.151, 4.893, 5.961], [1.87, 5.605, 8.276], [2.647, 4.184, 8.287], [4.549, 8.046, 6.299], [10.038, 4.964, 7.272], [8.558, 2.943, 11.255], [7.139, 4.991, 10.101], [6.428, 6.402, 9.656], [0.224, 9.252, 5.496], [7.552, 7.595, 9.535], [6.677, 8.81, 7.412], [4.447, 9.049, 10.238], [1.114, 0.074, 5.949], [10.056, 5.0, 5.641], [2.691, 8.866, 8.202], [0.391, 0.531, 7.317], [1.416, 5.962, 11.568], [2.351, 5.656, 12.822], [0.072, 7.45, 7.616], [1.223, 1.496, 5.168], [10.111, 5.893, 9.752], [3.016, 2.226, 12.964], [8.544, 4.627, 5.137], [3.054, 9.693, 9.611], [0.797, 4.043, 5.161], [1.642, 4.414, 13.626], [3.434, 2.932, 5.452], [6.82, 10.102, 9.783], [5.918, 7.465, 6.93], [4.088, 4.281, 7.551], [10.306, 6.548, 5.159], [5.375, 6.58, 10.905], [8.363, 1.619, 7.502], [0.286, 5.98, 8.297], [0.628, 2.516, 11.797], [2.669, 10.062, 6.002], [8.289, 5.923, 13.48], [9.507, 0.617, 8.125], [7.537, 9.067, 8.757], [5.611, 6.534, 8.222], [2.092, 7.518, 5.989], [8.942, 9.605, 8.229], [4.738, 3.371, 6.355], [9.542, 0.469, 11.9], [9.912, 1.375, 9.541], [7.131, 2.637, 7.892], [1.788, 3.089, 7.414], [9.356, 5.534, 12.307], [5.706, 2.26, 7.125], [6.842, 6.506, 5.993], [5.919, 3.183, 11.819], [1.897, 9.564, 10.78], [9.76, 1.851, 11.095], [3.57, 7.653, 14.587], [4.881, 7.356, 13.584], [3.908, 5.246, 12.567], [6.452, 8.857, 12.073], [5.223, 0.599, 11.773], [10.112, 7.893, 11.545], [1.488, 2.764, 13.184], [10.343, 6.338, 11.283], [1.808, 2.898, 5.777], [3.081, 8.616, 6.637], [5.284, 9.442, 17.412], [2.084, 9.01, 24.859], [9.234, 5.501, 21.142], [5.584, 9.008, 24.855], [5.596, 7.983, 21.097], [0.286, 6.919, 20.731], [0.567, 5.678, 19.091], [3.835, 2.611, 24.421], [7.26, 0.026, 19.221], [2.158, 4.196, 19.421], [8.896, 7.978, 20.497], [2.05, 8.004, 20.985], [3.837, 4.08, 23.03], [7.336, 4.079, 23.04], [5.413, 7.191, 17.244], [2.093, 6.568, 24.804], [3.771, 0.198, 19.179], [0.334, 4.083, 23.043], [7.334, 2.606, 24.426], [0.4, 8.184, 19.024], [8.99, 10.045, 17.239], [9.084, 6.566, 24.811], [3.836, 6.806, 20.797], [0.385, 1.622, 20.7], [2.115, 4.602, 17.204], [2.088, 0.242, 21.174], [2.068, 5.45, 21.165], [2.088, 3.759, 24.851], [7.338, 1.354, 22.84], [5.474, 9.346, 19.536], [3.843, 6.609, 22.845], [0.327, 1.357, 22.845], [2.193, 8.881, 17.439], [5.587, 5.198, 23.328], [0.332, 9.329, 23.046], [7.337, 6.607, 22.849], [5.531, 5.41, 21.137], [3.833, 9.329, 23.039], [9.082, 3.758, 24.859], [5.559, 4.242, 19.269], [2.098, 9.402, 19.496], [3.836, 7.86, 24.432], [3.86, 1.603, 20.656], [0.334, 7.862, 24.439], [9.084, 5.199, 23.335], [2.195, 2.739, 20.928], [5.586, 1.315, 24.791], [7.334, 7.859, 24.435], [3.833, 1.354, 22.84], [9.137, 0.213, 21.117], [7.336, 9.326, 23.041], [5.586, 6.565, 24.805], [9.282, 9.583, 19.154], [0.333, 2.611, 24.429], [5.522, 0.194, 21.182], [5.585, 10.442, 23.322], [0.336, 6.61, 22.854], [9.082, 9.01, 24.863], [2.083, 10.446, 23.328], [5.582, 3.757, 24.852], [7.252, 6.743, 20.671], [5.728, 2.659, 20.607], [0.479, 6.554, 16.06], [3.839, 8.094, 19.2], [2.083, 1.319, 24.796], [9.083, 10.446, 23.329], [7.334, 1.39, 20.768], [2.087, 5.199, 23.329], [5.73, 3.514, 15.027], [9.08, 1.316, 24.802], [6.361, 2.77, 17.79], [3.824, 5.518, 19.222], [6.718, 5.691, 13.0], [6.933, 0.566, 16.823], [6.796, 8.598, 14.0], [6.446, 7.553, 15.735], [9.335, 4.332, 19.294], [8.438, 7.493, 13.843], [1.679, 6.826, 17.402], [7.37, 3.782, 16.183], [3.942, 2.229, 10.731], [3.572, 9.24, 14.776], [3.408, 10.298, 16.5], [8.298, 2.074, 15.873], [3.603, 6.967, 16.102], [10.456, 0.579, 15.658], [3.795, 2.984, 18.899], [4.673, 1.305, 15.922], [8.584, 4.908, 14.731], [9.145, 4.316, 17.314], [0.573, 9.848, 14.065], [0.588, 2.422, 14.506], [0.442, 0.247, 19.231], [2.34, 6.978, 13.778], [0.426, 9.562, 12.144], [1.908, 1.025, 16.549], [7.404, 5.1, 19.398], [5.414, 1.731, 13.685], [6.742, 10.476, 14.622], [4.138, 3.322, 16.604], [6.628, 7.651, 18.855], [0.175, 4.434, 15.664], [0.465, 3.048, 19.198], [8.844, 2.671, 20.435], [5.594, 5.136, 17.309]]}, "structure_after_r2SCAN": {"cell_angstrom": [10.5, 10.5, 30.0], "elements": "O Si O Si O O Si Si O Si O Si O O O O Si O O O O Si Si O O O Si O O O O O Si O O O O Si O O O O Si O O Si Si Si O O O Si O O Si O O O O O O Si Si O O O O O Si Si Si Si O O O O O Hf O Hf O Hf O O O O Hf O O O Hf O O O Hf Hf O O O O O Hf O O O Hf O O O O O Hf Hf Hf Hf Hf Hf O O Hf O O O O Hf Hf O Hf O O Hf O Hf O O O O Hf Hf Hf O O O O O Dy Zr O Zr O Zr Zr Dy O Zr O O Dy O O O O O O O O Zr O O Dy O Dy O Dy O O O", "tags": "110001111000001110101000011001101010100010010100000011001001111111111100121211121111221212211211111221221222122112122122212212122222111122121211111111111111111111111111111111111", "positions_angstrom": [[3.504, 0.778, 9.372], [7.173, 3.519, 10.699], [5.775, 4.204, 5.398], [0.482, 7.724, 6.041], [7.397, 4.171, 7.408], [2.888, 3.696, 9.783], [5.736, 9.791, 10.913], [5.274, 6.071, 12.295], [6.734, 2.567, 9.454], [7.151, 4.893, 5.961], [1.87, 5.605, 8.276], [2.647, 4.184, 8.287], [4.549, 8.046, 6.299], [10.038, 4.964, 7.272], [8.597, 2.945, 11.249], [7.246, 5.022, 10.067], [6.475, 6.393, 9.6], [0.224, 9.252, 5.496], [7.569, 7.608, 9.536], [6.677, 8.81, 7.412], [4.459, 9.042, 10.235], [1.114, 0.074, 5.949], [10.056, 5.0, 5.641], [2.691, 8.866, 8.202], [0.391, 0.531, 7.317], [1.467, 5.886, 11.355], [2.378, 5.626, 12.626], [0.072, 7.45, 7.616], [1.223, 1.496, 5.168], [10.037, 5.853, 9.704], [3.034, 2.229, 12.912], [8.544, 4.627, 5.137], [3.115, 9.738, 9.554], [0.797, 4.043, 5.161], [1.662, 4.419, 13.491], [3.434, 2.932, 5.452], [6.82, 10.15, 9.726], [5.918, 7.465, 6.93], [4.088, 4.281, 7.551], [10.306, 6.548, 5.159], [5.344, 6.505, 10.773], [8.363, 1.619, 7.502], [0.286, 5.98, 8.297], [0.659, 2.547, 11.694], [2.669, 10.062, 6.002], [8.339, 5.963, 13.319], [9.507, 0.617, 8.125], [7.537, 9.067, 8.757], [5.611, 6.534, 8.222], [2.092, 7.518, 5.989], [8.942, 9.605, 8.229], [4.738, 3.371, 6.355], [9.6, 0.507, 11.956], [9.909, 1.34, 9.548], [7.131, 2.637, 7.892], [1.788, 3.089, 7.414], [9.466, 5.518, 12.254], [5.706, 2.26, 7.125], [6.842, 6.506, 5.993], [6.044, 3.246, 11.813], [1.931, 9.639, 10.698], [9.793, 1.849, 11.073], [3.553, 7.704, 14.277], [4.865, 7.297, 13.366], [3.921, 5.161, 12.446], [6.53, 8.792, 11.904], [5.324, 0.602, 11.765], [10.206, 7.875, 11.446], [1.53, 2.757, 13.058], [10.401, 6.319, 11.182], [1.808, 2.898, 5.777], [3.081, 8.616, 6.637], [5.463, 9.36, 16.975], [2.143, 8.995, 24.336], [9.283, 5.497, 20.673], [5.643, 8.993, 24.332], [5.606, 7.969, 20.623], [0.329, 6.896, 20.233], [0.552, 5.66, 18.613], [3.894, 2.596, 23.899], [7.351, -0.072, 18.789], [2.202, 4.202, 18.9], [8.973, 7.953, 20.009], [2.106, 7.99, 20.465], [3.896, 4.065, 22.508], [7.395, 4.064, 22.517], [5.351, 7.018, 16.936], [2.152, 6.552, 24.281], [3.858, 0.17, 18.641], [0.392, 4.068, 22.52], [7.392, 2.591, 23.903], [0.482, 8.171, 18.516], [9.202, 10.198, 16.85], [9.142, 6.551, 24.288], [3.872, 6.791, 20.281], [0.436, 1.633, 20.207], [2.055, 4.639, 16.768], [2.178, 0.227, 20.662], [2.112, 5.434, 20.651], [2.146, 3.744, 24.328], [7.397, 1.339, 22.317], [5.556, 9.312, 19.075], [3.901, 6.594, 22.322], [0.385, 1.342, 22.322], [2.109, 9.119, 16.893], [5.646, 5.183, 22.805], [0.39, 9.314, 22.523], [7.396, 6.592, 22.326], [5.582, 5.397, 20.641], [3.892, 9.313, 22.516], [9.141, 3.743, 24.336], [5.64, 4.14, 18.836], [2.168, 9.417, 19.005], [3.894, 7.845, 23.909], [3.906, 1.59, 20.152], [0.393, 7.847, 23.916], [9.143, 5.184, 22.812], [2.254, 2.732, 20.416], [5.644, 1.3, 24.268], [7.393, 7.844, 23.913], [3.892, 1.339, 22.317], [9.206, 0.202, 20.592], [7.395, 9.311, 22.518], [5.644, 6.549, 24.282], [9.365, 9.592, 18.736], [0.391, 2.596, 23.906], [5.584, 0.182, 20.663], [5.644, 10.427, 22.799], [0.395, 6.594, 22.331], [9.141, 8.995, 24.34], [2.141, 10.431, 22.805], [5.64, 3.742, 24.329], [7.312, 6.717, 20.187], [5.693, 2.657, 20.31], [0.377, 6.598, 15.687], [3.872, 8.077, 18.639], [2.141, 1.304, 24.273], [9.141, 10.431, 22.806], [7.348, 1.458, 20.186], [2.146, 5.184, 22.806], [5.466, 3.679, 14.74], [9.139, 1.301, 24.28], [6.881, 2.704, 17.848], [3.871, 5.512, 18.729], [6.778, 5.779, 12.836], [7.138, 0.595, 16.527], [6.765, 8.43, 13.811], [6.466, 7.222, 15.473], [9.336, 4.265, 18.852], [8.532, 7.516, 13.703], [1.603, 6.925, 16.964], [7.209, 3.918, 15.867], [4.043, 2.274, 10.766], [3.763, 9.286, 14.466], [3.765, 10.33, 16.185], [7.781, 2.185, 15.084], [3.538, 7.034, 15.802], [10.862, 0.415, 15.482], [3.869, 2.958, 18.382], [5.026, 1.302, 15.716], [8.541, 4.945, 14.559], [9.155, 4.07, 16.918], [0.866, 9.706, 13.942], [0.622, 2.379, 14.373], [0.548, 0.262, 18.734], [2.326, 7.026, 13.486], [0.496, 9.56, 12.031], [2.346, 1.216, 16.147], [7.465, 5.127, 18.947], [6.019, 1.742, 13.574], [6.929, 10.256, 14.441], [3.736, 3.182, 15.996], [6.674, 7.605, 18.43], [0.125, 4.423, 15.332], [0.516, 3.022, 18.71], [8.975, 2.669, 20.127], [5.607, 4.99, 16.954]]}, "notes_on_the_results": {"known_limit": "Where our DFT code holds a lanthanide's 4f shell in the core, it uses pslibrary's PAW files with an added f projector. That projector was set by agreement with VASP, so a repeat in VASP isn't wholly independent. "}, "run_times": ["melt and quench of 2 cells with the learned potential PET-MAD, 64 runs (177 atoms): 2,281 to 5,021 s each on 4 vCPUs (AMD EPYC, Intel Xeon).", "r²SCAN relaxation in our DFT code, 128 runs (177 atoms): 111 to 1,542 s each on 16 vCPUs (AMD EPYC, Intel Xeon).", "HSE06 single point in our DFT code, 4 runs (177 atoms): 526 to 774 s each on 16 vCPUs (AMD EPYC)."]}